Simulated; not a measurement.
{"step": "Ru(acac)2* → Ru(acac)* + acac*", "abbreviations": {"acac": "acetylacetonate, C5H7O2"}, "face": "Ru(0001)", "about": "Part of a network of reactions for the thermal atomic layer deposition of Ru on itself. The slab was cut from the crystal at rev-vdW-DF2's lattice (a = 2.711, c = 4.276 Å), and is 6.4 Å thick, with its lowest 50% of atoms held. In rev-vdW-DF2's tests of this slab with Cl, CO and an adatom, a finer k-mesh than the energies' moved an energy of adsorption by up to 0.01 eV (0.5%), a wider cell (where the site was the same) by 0.01 eV (0.6%), and more held layers by 0.07 eV (3.3%), where the percentages are of those energies' mean size.", "method": "Plane-wave PAW DFT in our DFT code. rev-vdW-DF2 made the structures and vibrations, from starts that learned potentials proposed, and r²SCAN+rVV10, optB88-vdW and RPBE are single points on those structures. optB88-vdW is close kin to rev-vdW-DF2, so their agreement shows little, and RPBE has no dispersion, so it binds large fragments too weakly. A star marks what is adsorbed. Each fragment is alone in its cell on a clean face, where a film that grows is crowded and rough. Energies are electronic, with no zero-point energy unless they say so. The slab is Ru100, with its lowest 50 atoms held, in a cell of 1.59 nm² by 25 Å, with a dipole correction. Its k-mesh is 2×2 shifted for structures and 3×3 shifted for energies, which are extrapolated from a Gaussian smearing of 0.2 eV. Each energy had a search for lower electronic states. rev-vdW-DF2's also tested for a magnet, and the other methods have spin only where it found one. Wavenumbers are with the slab held still, so by the reduced mass the stretch of a bond to one of its atoms is too low, by up to about half where that atom is much the lighter. Reactants and products are each at their lowest found, and apart, from runs that aren't among those timed here. Atoms count as bonded within 1.22 times the sum of their covalent radii plus 0.1 Å, and hollows of different stacking aren't told apart.", "search": "The learned potential PET-MAD began 32 scans, and refined the lowest, which it also tried at 24 other places. Another learned potential climbed from 32 copies of the lowest tops. DFT tried 2 of the lowest paths, and a lower one may exist. Moves between sites and conformers are taken to be faster than the step. One calculator jumped between all these structures, which is the likely cause of any warning on its trajectory's energy.", "known_errors": ["Against 15 barriers of small molecules on Ru, Rh, Ir and NiAl, derived from measurements (three are those of functionals that match molecular beams, one of them RPBE), the mean absolute error was 0.41 eV (46% of the mean size) in rev-vdW-DF2, 0.50 (55%) in r²SCAN+rVV10, 0.35 (39%) in optB88-vdW and 0.16 (18%) in RPBE. On average rev-vdW-DF2 put the 7 from the gas 0.56 eV (77%) too low, the 5 splittings on the surface 0.29 eV (31%) too low and the 3 recombinations 0.28 eV (22%) too high. In rev-vdW-DF2, 29 differences between them of over 0.2 eV (0.87 on average) were 58% off, and 86% had the right sign. So rev-vdW-DF2 missed our pass mark (0.2 eV and 25%, with differences under 50% off and 85% right in sign). RPBE met it. Trends between faces are barely tested. No measured case had a halogen, a precursor or a large ligand, or was on Mo or a silicide.", "In all 26 whole reactions that were checked against tabulated enthalpies (of metal halides, carbonyls and RuO₄), all four methods put the way from the gaseous precursor to the film too far uphill, by a mean 1.6 to 1.9 eV a molecule (47% to 57% of the mean size). Their spread doesn't show this error, and how it's shared among the steps is unknown.", "A random 162 steps were searched again on PET-MAD alone, about three times as hard and from another seed. In rev-vdW-DF2 its top was over 0.1 eV lower (about 14% of a typical barrier) in 24, and that much higher in 11. Only 10 of the lower ones were converged saddles that lead to the products, and those were at most 0.5 eV lower.", "As a test of the program alone, VASP made r²SCAN+rVV10 single points on the same structures for 1099 steps of smaller fragments without spin. Its barriers differed from our DFT code's by a mean 0.004 eV (0.6% of their mean size), and by at most 0.03."], "outcome": "The top is a saddle that was converged on DFT's forces, with a negative curvature along its mode. DFT relaxations from its two sides gave the structures before and after it. Those could stop at 0.05 eV/Å, so either may be a shelf and no true minimum.", "top_above_the_reactants_eV": {"rev-vdW-DF2": 0.77, "r²SCAN+rVV10": 0.91, "optB88-vdW": 0.77, "RPBE": 0.49, "range": "0.42 eV, 57% of their mean size (0.14 eV without RPBE)"}, "reaction_energy_eV": {"rev-vdW-DF2": 0.21, "r²SCAN+rVV10": 0.33, "optB88-vdW": 0.1, "RPBE": -1.0, "range": "1.33 eV, 324% of their mean size (0.23 eV without RPBE)", "signs": "differ, but only by RPBE's"}, "rates": {"about": "By transition-state theory, at kT/h over the highest in free energy of the top and the two sides, with no tunnelling, diffusion or count of equivalent paths. Where two fragments meet, a constant is per site, and is to be multiplied by both coverages. The adsorbate's atoms vibrate harmonically on a rigid slab, with imaginary modes and those under 50 cm⁻¹ raised to that, which understates the entropy of what is loosely bound.", "°C": [200, 300, 400], "forward": {"rev-vdW-DF2_zero_point_change_to_the_top_eV": -0.04, "rev-vdW-DF2_prefactor_over_the_top_at_300_°C_per_s": "1.6e+13", "log10_rate_constant_per_s": {"rev-vdW-DF2": [5.4, 6.8, 7.8], "r²SCAN+rVV10": [3.9, 5.6, 6.7], "optB88-vdW": [5.3, 6.8, 7.8], "RPBE": [8.4, 9.3, 9.9], "range": [4.5, 3.7, 3.2], "range_without_RPBE": [1.5, 1.2, 1.1]}}, "backward": {"rev-vdW-DF2_zero_point_change_to_the_top_eV": -0.06, "rev-vdW-DF2_prefactor_over_the_top_at_300_°C_per_s": "6.7e+10", "log10_rate_constant_per_s": {"rev-vdW-DF2": [5.5, 6.4, 7.1], "r²SCAN+rVV10": [5.2, 6.2, 6.9], "optB88-vdW": [4.3, 5.4, 6.2], "RPBE": [-4.3, -1.7, 0.1], "range": [9.8, 8.1, 7.0], "range_without_RPBE": [1.2, 1.0, 0.9]}}}, "in_rev-vdW-DF2": {"apart": {"Ru(acac)2*": "Ru to 3 Ru; C to 1 Ru (×6); O to 1 Ru (×4)", "Ru(acac)*": "Ru to 3 Ru; O to 1 Ru", "acac*": "C to 1 Ru (×2); O to 2 Ru (×2); C to 2 Ru"}, "along_the_path": {"before": {"eV_against_the_top_on_the_structures_mesh": -0.51, "parting_Ru1–O29_Å": 2.15, "bonded": "Ru to 3 Ru; C to 1 Ru (×5); O to 1 Ru (×2); O to 2 Ru"}, "top": {"eV_against_the_top_on_the_structures_mesh": 0.0, "parting_Ru1–O29_Å": 2.62, "bonded": "Ru to 3 Ru; C to 1 Ru (×4); O to 1 Ru; O to 2 Ru (×2); C to 2 Ru"}, "after": {"eV_against_the_top_on_the_structures_mesh": -0.06, "parting_Ru1–O29_Å": 2.96, "bonded": "Ru to 4 Ru; C to 1 Ru (×5); O to 1 Ru; O to 2 Ru (×2); C to 2 Ru"}}, "at_the_top": {"bonds_to_the_slab_Å": {"Ru1–Ru(s)": [2.3, 2.51, 2.75], "C6–Ru(s)": [2.18], "O7–Ru(s)": [2.06], "C8–Ru(s)": [2.26], "C20–Ru(s)": [2.15], "O21–Ru(s)": [2.17, 2.17], "C22–Ru(s)": [2.5, 2.5], "C24–Ru(s)": [2.16], "O29–Ru(s)": [2.15, 2.18]}, "own_bonds_Å": {"C2–C6": 1.52, "Ru1–O7": 2.07, "C6–O7": 1.43, "C6–C8": 1.49, "C8–C10": 1.45, "C10–C11": 1.5, "Ru1–O15": 2.04, "C10–O15": 1.29, "C16–C20": 1.51, "C20–O21": 1.4, "C20–C22": 1.46, "C22–C24": 1.46, "C24–C25": 1.51, "C24–O29": 1.41}, "bader_charge_e": -1.4, "bader_charges_e": {"Ru1": 0.68, "C2": 0.03, "C6": 0.34, "O7": -0.94, "C8": -0.16, "C10": 0.71, "C11": 0.01, "O15": -1.07, "C16": 0.03, "C20": 0.39, "O21": -0.98, "C22": -0.13, "C24": 0.36, "C25": 0.03, "O29": -0.98}, "work_function_eV": {"clean": 5.29, "with_it": 4.35}, "d_band_centre_of_the_bonded_atoms_when_clean_eV": -1.46, "largest_move_of_a_slab_atom_Å": 0.17, "wavenumbers_cm-1": "20i 87 96 103 110 129 138 141 160 168 174 187 203 216 232 235 237 244 251 268 275 294 319 344 369 371 384 406 433 471 489 502 535 554 570 634 646 762 768 787 817 854 911 914 930 976 982 989 1001 1003 1007 1042 1044 1123 1143 1160 1190 1217 1317 1338 1339 1343 1345 1362 1376 1404 1407 1407 1411 1422 1423 1424 1424 2860 2898 2902 2903 2920 2959 2964 2985 2987 3017 3017 3018 3026 3055", "structure_Å": "Ru1 0.00 0.00 1.87; C2 -0.36 4.01 3.17; H3 -1.10 4.82 3.18; H4 0.64 4.46 3.01; H5 -0.37 3.50 4.16; C6 -0.67 3.01 2.07; O7 0.36 2.03 2.00; C8 -2.05 2.43 2.11; H9 -2.82 3.21 2.26; C10 -2.40 1.22 2.82; C11 -3.79 1.05 3.37; H12 -4.11 0.00 3.27; H13 -4.51 1.71 2.87; H14 -3.76 1.30 4.44; O15 -1.54 0.32 3.17; C16 4.89 0.11 3.03; H17 5.13 1.13 2.69; H18 5.82 -0.45 3.15; H19 4.39 0.19 4.02; C20 3.96 -0.57 2.05; O21 2.82 0.18 1.76; C22 3.82 -2.02 2.15; H23 4.66 -2.51 2.66; C24 2.62 -2.84 2.06; C25 2.46 -3.96 3.07; H26 3.41 -4.51 3.19; H27 1.69 -4.67 2.73; H28 2.15 -3.55 4.04; O29 1.40 -2.22 1.75; Ru(s) 1.91 -0.91 0.12; Ru(s) 0.59 1.57 0.00; Ru(s) -0.93 -1.01 0.03; Ru(s) -0.77 3.79 0.04; Ru(s) -2.20 1.41 0.10; Ru(s) 4.68 -0.95 0.06; Ru(s) 3.29 1.41 0.03; Ru(s) 3.31 -3.32 0.08; Ru(s) 0.56 -3.27 0.03"}}, "notes": ["Whatever has over nine atoms other than H is in a wider cell than the rest. Each energy is taken against its own cell's clean slab."], "run_times": ["a search for a fragment's poses with the learned potential PET-MAD (129 atoms): 462 s on 16 vCPUs (AMD EPYC).", "a search for a step's saddles with the learned potential PET-MAD, 2 runs (129 atoms): 2,343 to 3,648 s each on 16 vCPUs (AMD EPYC).", "rev-vdW-DF2 search for a saddle and its ends in our DFT code, with the learned potential PET-MAD choosing the steps (129 atoms): 1,452 s on 16 vCPUs (AMD EPYC).", "rev-vdW-DF2 relaxation of a slab in our DFT code (100 atoms): 82 s on 16 vCPUs (AMD EPYC).", "rev-vdW-DF2 single point on a slab in our DFT code, with a search for lower electronic states, 3 runs (100 to 129 atoms): 47 to 855 s each on 16 vCPUs (AMD EPYC).", "r²SCAN+rVV10 single point on a slab in our DFT code, with a search for lower electronic states, 2 runs (100 to 129 atoms): 266 to 319 s each on 16 vCPUs (AMD EPYC).", "optB88-vdW single point on a slab in our DFT code, with a search for lower electronic states, 2 runs (100 to 129 atoms): 78 to 98 s each on 16 vCPUs (AMD EPYC).", "RPBE single point on a slab in our DFT code, with a search for lower electronic states, 2 runs (100 to 129 atoms): 54 to 94 s each on 16 vCPUs (AMD EPYC).", "searches for saddles and their ends with a learned potential, and not DFT (129 atoms): 36 s on one shared H100.", "rev-vdW-DF2 force constants of an adsorbate by finite differences in our DFT code, 5 runs (129 atoms): 990 to 1,640 s each on 16 vCPUs (AMD EPYC)."]}